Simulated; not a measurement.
{"formula": "Ba4O3", "space_group": "R-3m", "property": "surface energy and work function", "of": {"face": "(0 1 -1 2)", "termination": "Ba, with half a plane of O at 0.90 Å, Ba at 1.72 Å and O at 2.59 Å beneath it as cut"}, "method": {"name": "r²SCAN+rVV10 on a slab", "program": "dft", "known_error": "In our r²SCAN tests, work functions were 0.2 eV too low on average and up to 0.7 (37 faces of 16 crystals), and five elements' mean surface energies within 21% of measurement; compounds' are untested."}, "notes": ["Those differ slightly, which adds to the error of any difference between the runs, and can by itself fail a check.", "The surface stress is rough: in our test on one face of a metal, it went from 0.8 to 1.9 N/m with the mesh and the thickness.", "Layers, chains or molecules can stay where the learned potential left them, with forces under the limit, so the outer atoms' moves are unsure.", "The cut isn't flat, but goes round some atoms.", "The cut breaks 11.1 Ba–O (2.62 to 2.87 Å) bonds per nm², for the two new faces together.", "The slab is bare and stoichiometric. A learned potential (PET-OMat) chose its cut and starting positions, from which r²SCAN+rVV10 relaxed it, with its middle held. A reconstruction may have been missed, and no other thickness was tried."], "values": {"surface_energy_J_per_m2": 0.62, "work_function_eV": 2.58, "tensile_surface_stress_averaged_over_directions_N_per_m": 1.0, "outer_atoms_move_out_from_slab_middle_A": {"Ba": 0.31}}, "structure": {"cell": {"a": 3.923, "c": 40.604}, "sites": [["Ba", "6c", 0, 0, 0.1139], ["Ba", "6c", 0, 0, 0.3712], ["O", "3a", 0, 0, 0], ["O", "6c", 0, 0, 0.252]], "relaxed_in": "r²SCAN+rVV10", "starting_structure": "a calculated one from the Alexandria database", "slab": {"atoms": 28, "thickness_A": 13.4, "surface_cell": {"a": 3.92, "b": 13.72, "gamma": 90.0}}}, "ground_state": {"method": "r²SCAN+rVV10", "program": "dft", "energy_above_hull_meV_per_atom": 44, "magnetic_order": "none"}, "notes_on_the_results": {"notes": ["Another cut of this face gives 0.54 J/m²."]}, "run_times": {"this_property": ["The learned potential PET-OMat, first guess at the structure, which DFT may not use (7 atoms): 11 s on 4 vCPUs (AMD EPYC).", "The learned potential PET-OMat, screening and relaxations of candidate slabs, 3 runs (at most 112 atoms): from 82 s (1 face) to 4.4 min (13 faces) on 16 vCPUs, summing to 7.3 min.", "r²SCAN+rVV10 relaxation in a fixed cell (7 atoms, 100 k-points, cell with vacuum, 5 steps): 7 s on 4 vCPUs (AMD EPYC 9R45).", "r²SCAN+rVV10 relaxation in a fixed cell (28 atoms, 30 k-points, cell with vacuum, 6 steps): 71 s on 16 vCPUs (AMD EPYC).", "r²SCAN+rVV10 single point, 4 runs (7 atoms): from 7 s (196 k-points, cell with vacuum) to 1.9 min (1,176 k-points) on 4 vCPUs, summing to 3.9 min.", "r²SCAN+rVV10 single point (28 atoms, 56 k-points, cell with vacuum): 3.0 min on 16 vCPUs (Intel Xeon).", "r²SCAN+rVV10 relaxation in a fixed cell, 2 runs (28 atoms, 30 k-points, cell with vacuum): 74 s (9 steps) and 1.7 min (6 steps) on 16 vCPUs (Intel Xeon).", "r²SCAN+rVV10 single point, 2 runs (28 atoms, 56 k-points, cell with vacuum): 63 to 78 s each on 16 vCPUs (Intel Xeon).", "Together these used 4.7 vCPU-hours.", "These runs were for 4 cuts of its faces together."]}}